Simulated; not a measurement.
{"formula": "Ti5In", "space_group": "P-62m", "property": "magnetic ordering temperature, exchange couplings and magnons", "method": {"name": "r²SCAN linear response, with a classical Monte Carlo", "program": "The DFT code and UppASD 6.0.2"}, "notes": ["The spins are turned slightly, with all the electrons free to relax, and the energy is mapped on E = −Σ J e·e over pairs of unit vectors, so a positive J favours parallel spins.", "The model leaves out anisotropy, which can hold a collinear order against a small gain.", "The Curie–Weiss temperature is much rougher than an ordering temperature, and can have the wrong sign where couplings compete.", "A coupling's neighbours are the number of such pairs that an atom of its first site has, on average.", "An element's sites are numbered as they come in the structure."], "caution": "Some of these results are doubtful; see the notes after them.", "values": {"curie_temperature_K": null, "mean_field_temperature_K": null, "curie_weiss_temperature_K": 92, "model_keeps_the_order": false, "magnon_bandwidth_meV": null, "mean_spins_by_hirshfeld_partitioning_μB": {"Ti2": 0.48}, "chief_couplings": [{"pair": "Ti2–Ti2", "distance_Å": 2.91, "neighbours": 1.33, "spins": "opposed", "J_meV": -6.1}, {"pair": "Ti2–Ti2", "distance_Å": 2.91, "neighbours": 0.667, "spins": "parallel", "J_meV": -4.0}, {"pair": "Ti2–Ti2", "distance_Å": 2.97, "neighbours": 2.67, "spins": "opposed", "J_meV": -3.9}, {"pair": "Ti2–Ti2", "distance_Å": 2.97, "neighbours": 1.33, "spins": "parallel", "J_meV": -2.4}, {"pair": "Ti2–Ti2", "distance_Å": 4.77, "neighbours": 0.667, "spins": "parallel", "J_meV": 11.3}, {"pair": "Ti2–Ti2", "distance_Å": 4.77, "neighbours": 1.33, "spins": "parallel", "J_meV": 3.8}, {"pair": "Ti2–Ti2", "distance_Å": 5.1, "neighbours": 6, "spins": "parallel", "J_meV": {"from": -2.2, "to": 6.1}}, {"pair": "Ti2–Ti2", "distance_Å": 5.61, "neighbours": 5.33, "spins": "opposed", "J_meV": 0.8}, {"pair": "Ti2–Ti2", "distance_Å": 5.61, "neighbours": 2.67, "spins": "parallel", "J_meV": 0.4}, {"pair": "Ti2–Ti2", "distance_Å": 5.88, "neighbours": 2.67, "spins": "opposed", "J_meV": 2.9}, {"pair": "Ti2–Ti2", "distance_Å": 5.88, "neighbours": 1.33, "spins": "parallel", "J_meV": 1.5}, {"pair": "Ti2–Ti2", "distance_Å": 8.84, "neighbours": 6, "spins": "parallel", "J_meV": {"from": -2.0, "to": -0.2}}]}, "structure": {"cell": {"a": 5.105, "c": 4.766}, "sites": [["Ti", "2c", "1/3", "2/3", 0], ["Ti", "3g", 0.3293, 0, 0.5], ["In", "1a", 0, 0, 0]], "relaxed_in": "r²SCAN", "starting_structure": "a calculated one from the Open Quantum Materials Database"}, "ground_state": {"method": "r²SCAN", "program": "dft", "energy_above_hull_meV_per_atom": 53, "magnetic_order": "ferrimagnetic", "kind_of_order_is_decided_in_this_method": false}, "notes_on_the_results": {"notes": ["In this calculation it is a metal. The spins of Ti2 are given the atoms' own moments, by Hirshfeld's partitioning, since the DFT code's figure for the moment that turns with each is much smaller, or of the other sign. The magnons depend on that choice, and are rough.", "All of one atom's couplings add up to: Ti2 +28.3 meV. In such a sum each counts as positive where it favours this order. The model fades them out between 12 and 24 Å, and each sum is of the faded ones, though the chief couplings are given whole. Pairs that the crystal's symmetry relates have different couplings in this order, which no Heisenberg model on a rigid lattice would give. One cause may be that the order strains the cell, so that the pairs' lengths differ from those listed by up to 0.02 Å. The couplings are therefore averaged, and then add up to: Ti2 +28.8 meV. In the model, parallel spins lie 2.6 meV per spin above this order, with the structure held.", "Cooled in UppASD, the model ends in a spiral or canted state, 2.6 meV per spin below this order. That gain is 15.4% of the cooled state's energy. In that state the Ti2–Ti2 pairs at 5.10 Å that are parallel in this order have a mean cosine of −0.30, and the Ti2–Ti2 pairs at 5.88 Å that are opposed in this order have a mean cosine of +0.96. That is for the averaged couplings. With those that were calculated, a small turn lowers this order's energy markedly, so a canted state or another order may lie lower.", "In a classical Monte Carlo (UppASD) the cooled state orders at 80 K, against 132 K in mean field. Since that state isn't the collinear order that was calculated, neither of its temperatures is given as a value. Couplings from small turns may not hold so far from the calculated order, so they suggest only that turning some spins would lower it. Moments this small change their size as they turn, which the model leaves out, so the temperatures may be wrong by a factor of two or more. In a ferrimagnet the Curie–Weiss temperature describes only the susceptibility far above the transition, and says little about the transition itself.", "The response is on a k-mesh of 972 points, with a smearing of 0.1 eV.", "A metal's distant couplings converge slowly. In our test on 142 metals of up to 16 atoms, by the force theorem, a k-mesh 1.5 times as fine, with the couplings faded out by 36 Å, changed the mean-field temperature by a median 1%. It changed those stiffnesses and magnon speeds that we would give as values by a median 3%, and one in ten by over 14%, and it reversed the order's stability against small turns in 9 of the metals.", "The remaining notes are on the crystal's structure and ground state.", "Another structure of this formula, one from Alexandria in space group Cmmm, lies 46 meV per atom below the crystal.", "The magnetic order is undecided, since the lowest states are too close to rank with confidence. DFT often gives a metal weak moments that the real one lacks, so this one's may not be real."]}, "run_times": {"this_property": ["r²SCAN single point (6 atoms, 126 k-points, spin-polarised, light settings): 20 s on 4 vCPUs (Intel Xeon).", "r²SCAN single point with exchange couplings (6 atoms, 972 k-points, spin-polarised): 20 min on 16 vCPUs (Intel Xeon).", "UppASD, classical Heisenberg Monte Carlo temperature scan with the model's ground state (3 spins and 2,385 couplings per cell, supercells of some thousands of spins): 7.2 min on 4 vCPUs (AMD EPYC).", "Together these used 5.8 vCPU-hours."]}}